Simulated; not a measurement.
{"material": "Pm-3m ZrRh₃(111) on P6₄22 TaSi₂(0001)", "family": "joints between two conductors", "design": {"substrate": "TaSi2", "film": "ZrRh3", "fit": 1}, "method": "One abrupt interface between two stoichiometric slabs in vacuum, at 0 K, with the film strained to the substrate. Indices are on the axes of each space group's standard setting. Each crystal was relaxed beforehand in r²SCAN+rVV10 in VASP. The learned potential PET-MAD ranked its faces and endings, and with D3 chose the arrangement, and but for magnetic metals and some other magnets set the film's thinning and inner displacements and each slab's far face, which DFT holds as they are. r²SCAN+rVV10 in our DFT code (PAW, 480 eV, dipole correction) relaxed up to 6 Å on each side of the interface, and the same atoms of each slab alone, for up to three pairs of endings. The values are those of the pair with the highest work of separation less the cost of its two cuts, which is the potential's less what the bare slabs gain in DFT.", "check_against_measurements": {"summary": "The works were compared with published values for 30 pairs. The 6 pairs of solid elements, whose values rest on estimated surface energies, were 0.27 J/m² off (root mean square), but the 24 of a metal on a carbide, nitride or boride, mostly measured as liquid drops and then raised by 28% (the median by which the solid metals' calculated surface energies exceed their liquids' measured surface tensions), were 1.3 J/m² too high on average, and their differences hardly beat predicting none (1.15 against 1.26 J/m²). The work functions of 41 faces, nearly all of elements, were 0.31 eV off, and 0.11 eV too low on average. Works between other compounds, and the distance, are unchecked. About a fifth of the library was added after this comparison: most of its magnets, ordered alloys and semimetals, every crystal of over 24 atoms, and those with Pr, Nd or a noble gas.", "properties": {"work of separation": {"bar": "missed, with an error in a change of 1.18 J/m², against a bar of 0.45 and 1.44 for predicting no change", "least_change_taken_as_resolved": "1.45 J/m²"}, "contact potential": {"bar": "missed, with an error in a change of 0.41 eV, against a bar of 0.30 and 0.82 for predicting no change", "least_change_taken_as_resolved": "0.45 eV"}}}, "warnings": ["Nothing tests how far the two crystals would react in time, or whether this interface could be grown. Other faces, endings or oxygen contents can give very different values."], "substrate": {"formula": "TaSi2", "space_group": "P6_422", "lattice_lengths_A": [4.767, 4.767, 6.553], "face": "(0001)", "cells_in_the_ending": 1, "outer_planes_before_relaxing": "TaSi₂, TaSi₂ at 2.2 Å", "on_the_relaxed_bare_face": "each element's outermost atom lies at a depth of 0.0 Å for Si and 0.2 Å for Ta", "bare_work_function_eV": 4.3}, "film": {"formula": "ZrRh3", "space_group": "Pm-3m", "lattice_lengths_A": [3.922, 3.922, 3.922], "face": "(111)", "cells_in_the_ending": 1, "outer_planes_before_relaxing": "ZrRh₃, ZrRh₃ at 2.3 Å", "on_the_relaxed_bare_face": "each element's outermost atom lies at a depth of 0.0 Å for Rh and 0.0 Å for Zr", "note": "The lattice lengths are the unstrained crystal's, and the bare levels the strained film's.", "bare_work_function_eV": 4.54}, "fit": "3 cells of ZrRh₃(111) on 4 of TaSi₂(0001), with [11-2] along [11-20], in 78.7 Å² and 144 atoms; the film is strained by −0.8% and −0.8% in the plane and +0.6% along its normal", "values": {"work_of_separation_J_per_m2": 5.22, "shortest_distance_across_A": 2.4, "contact_potential_eV": 0.23}, "standard_errors": {}, "definitions": {"work_of_separation_J_per_m2": "The energy to part the interface into two relaxed slabs, with the film still strained.", "shortest_distance_across_A": "The shortest distance between an atom of the substrate and one of the film.", "contact_potential_eV": "The film's work function less the substrate's, on the bare faces that join."}, "search": ["the learned potential PET-MAD, with D3's dispersion, relaxed 32 placings, and has a work of separation of 5.31 J/m² for this one", "TaSi₂ ends, before relaxing and in one cell of its face, in TaSi₂, TaSi₂ at 2.2 Å", "ZrRh₃ ends, before relaxing and in one cell of its face, in ZrRh₃, ZrRh₃ at 2.3 Å"], "other_endings": [], "bonding": "shortest distance across 2.40 Å (Rh–Si, the film's atom first); contacts within 1.17 times their covalent radii and 0.7 Å of both atoms' shortest: Rh–Si 22.9 per nm² at 2.40–2.60 Å, Rh–Ta 11.4 per nm² at 2.65–2.76 Å, Zr–Si 7.6 per nm² at 2.80–2.91 Å, Zr–Ta 3.8 per nm² at 3.00–3.06 Å", "structure": {"cell_A": [[9.534, 0.0, 0.0], [-4.767, 8.257, 0.0], [0.0, 0.0, 38.4]], "symbols": "Ta Si Si Ta Si Si Ta Si Si Ta Si Si Ta Si Si Ta Si Si Ta Si Si Ta Si Si Ta Si Si Ta Si Si Ta Si Si Ta Si Si Ta Si Si Ta Si Si Ta Si Si Ta Si Si Ta Si Si Ta Si Si Ta Si Si Ta Si Si Ta Si Si Ta Si Si Ta Si Si Ta Si Si Zr Rh Rh Rh Zr Rh Rh Rh Zr Rh Rh Rh Zr Rh Rh Rh Zr Rh Rh Rh Zr Rh Rh Rh Zr Rh Rh Rh Zr Rh Rh Rh Zr Rh Rh Rh Zr Rh Rh Rh Zr Rh Rh Rh Zr Rh Rh Rh Zr Rh Rh Rh Zr Rh Rh Rh Zr Rh Rh Rh Zr Rh Rh Rh Zr Rh Rh Rh Zr Rh Rh Rh", "substrate_atoms": 72, "positions_from_the_learned_potential_A": [[1.19, 2.06, 7.12], [-1.23, 3.4, 7.01], [3.61, 0.73, 7.01], [2.38, 0.0, 9.21], [2.39, 2.82, 9.21], [-0.0, 1.31, 9.21], [3.58, 2.06, 11.38], [1.24, 3.47, 11.38], [1.14, 0.67, 11.38], [1.2, 2.07, 13.55], [-1.24, 3.47, 13.56], [3.63, 0.66, 13.56], [-2.39, 8.24, 15.76], [2.37, 2.81, 15.73], [0.04, 1.29, 15.7], [3.58, 2.08, 17.86], [1.22, 3.47, 17.98], [1.19, 0.74, 17.97], [-1.19, 6.19, 7.12], [-3.61, 7.53, 7.01], [1.22, 4.86, 7.01], [-0.0, 4.13, 9.21], [0.0, 6.95, 9.21], [-2.38, 5.44, 9.21], [1.19, 6.19, 11.38], [-1.14, 7.59, 11.38], [-1.24, 4.79, 11.38], [-1.19, 6.19, 13.55], [-3.63, 7.6, 13.56], [1.24, 4.79, 13.56], [-0.01, 4.14, 15.77], [-0.03, 6.96, 15.7], [-2.35, 5.42, 15.72], [1.19, 6.23, 17.76], [-1.16, 7.59, 17.97], [-1.16, 4.85, 18.12], [5.96, 2.06, 7.12], [3.54, 3.4, 7.01], [8.37, 0.73, 7.01], [7.15, 0.0, 9.21], [7.15, 2.82, 9.21], [4.77, 1.31, 9.21], [8.34, 2.06, 11.38], [6.01, 3.47, 11.38], [5.91, 0.67, 11.38], [5.96, 2.06, 13.56], [3.52, 3.47, 13.56], [8.39, 0.66, 13.56], [2.4, 8.25, 15.77], [7.13, 2.82, 15.71], [4.78, 1.31, 15.74], [-1.16, 2.08, 17.76], [6.04, 3.42, 17.97], [5.98, 0.74, 17.98], [3.58, 6.19, 7.12], [1.16, 7.53, 7.01], [5.99, 4.86, 7.01], [4.77, 4.13, 9.21], [4.77, 6.95, 9.21], [2.38, 5.44, 9.21], [5.96, 6.19, 11.38], [3.63, 7.59, 11.38], [3.52, 4.79, 11.38], [3.57, 6.19, 13.55], [1.15, 7.6, 13.57], [6.01, 4.79, 13.57], [4.76, 4.12, 15.76], [4.73, 6.94, 15.71], [2.41, 5.42, 15.71], [-3.57, 6.2, 17.77], [3.58, 7.61, 18.12], [3.53, 4.89, 17.97], [6.8, 2.15, 31.37], [4.41, 6.29, 31.39], [-0.36, 0.76, 31.39], [2.04, 7.65, 31.39], [3.62, 7.66, 29.17], [6.01, 3.52, 29.17], [6.0, 0.78, 29.17], [-1.15, 2.15, 29.17], [5.21, 4.9, 26.91], [7.59, 0.77, 26.91], [2.82, 6.28, 26.91], [-4.33, 7.65, 26.91], [6.8, 2.15, 24.68], [4.42, 6.28, 24.63], [-0.36, 0.77, 24.64], [2.03, 7.65, 24.64], [3.62, 7.66, 22.34], [6.02, 3.51, 22.39], [6.01, 0.8, 22.4], [-1.17, 2.15, 22.39], [0.46, 2.15, 20.34], [7.58, 0.79, 20.02], [2.82, 6.26, 19.99], [-4.3, 7.66, 19.96], [2.03, 4.9, 31.37], [4.41, 0.78, 31.39], [4.41, 3.52, 31.39], [2.04, 2.15, 31.39], [3.62, 2.15, 29.17], [1.24, 6.27, 29.17], [1.24, 3.53, 29.17], [3.62, 4.9, 29.17], [0.44, 7.65, 26.91], [2.83, 3.53, 26.91], [2.82, 0.77, 26.91], [5.21, 2.15, 26.91], [2.03, 4.91, 24.68], [4.41, 0.78, 24.64], [4.41, 3.52, 24.64], [2.04, 2.15, 24.64], [3.62, 2.15, 22.3], [1.25, 6.26, 22.39], [1.25, 3.54, 22.4], [3.6, 4.9, 22.39], [5.2, 4.88, 20.34], [2.8, 3.58, 19.97], [2.8, 0.72, 20.01], [5.27, 2.15, 19.97], [-2.73, 7.65, 31.37], [-0.36, 3.53, 31.39], [-0.36, 6.27, 31.39], [-2.73, 4.9, 31.39], [-1.15, 4.9, 29.17], [1.24, 0.77, 29.17], [-3.53, 6.28, 29.17], [-1.15, 7.65, 29.17], [0.44, 2.15, 26.91], [-1.94, 6.28, 26.91], [-1.94, 3.53, 26.91], [0.44, 4.9, 26.91], [-2.74, 7.65, 24.68], [-0.35, 3.53, 24.64], [-0.35, 6.28, 24.64], [-2.73, 4.9, 24.63], [-1.14, 4.9, 22.34], [1.25, 0.76, 22.4], [-3.52, 6.3, 22.38], [-1.17, 7.66, 22.4], [0.43, 7.67, 20.33], [-1.95, 6.31, 19.96], [-1.95, 3.51, 19.98], [0.47, 4.9, 20.01]], "relaxed_positions_A": [[1.19, 2.06, 7.12], [-1.23, 3.4, 7.01], [3.61, 0.73, 7.01], [2.38, 0.0, 9.21], [2.39, 2.82, 9.21], [-0.0, 1.31, 9.21], [3.58, 2.06, 11.38], [1.24, 3.47, 11.38], [1.14, 0.67, 11.38], [1.2, 2.06, 13.56], [-1.24, 3.46, 13.58], [3.63, 0.66, 13.57], [-2.39, 8.24, 15.77], [2.36, 2.83, 15.75], [0.01, 1.27, 15.73], [3.58, 2.08, 17.89], [1.2, 3.44, 18.03], [1.22, 0.75, 18.02], [-1.19, 6.19, 7.12], [-3.61, 7.53, 7.01], [1.22, 4.86, 7.01], [-0.0, 4.13, 9.21], [0.0, 6.95, 9.21], [-2.38, 5.44, 9.21], [1.19, 6.19, 11.38], [-1.14, 7.59, 11.38], [-1.24, 4.79, 11.38], [-1.2, 6.19, 13.56], [-3.63, 7.59, 13.57], [1.24, 4.79, 13.58], [-0.01, 4.12, 15.8], [-0.03, 6.95, 15.74], [-2.38, 5.42, 15.74], [1.19, 6.22, 17.83], [-1.17, 7.62, 18.02], [-1.16, 4.84, 18.18], [5.96, 2.06, 7.12], [3.54, 3.4, 7.01], [8.37, 0.73, 7.01], [7.15, 0.0, 9.21], [7.15, 2.82, 9.21], [4.77, 1.31, 9.21], [8.34, 2.06, 11.38], [6.01, 3.47, 11.38], [5.91, 0.67, 11.38], [5.96, 2.06, 13.57], [3.52, 3.46, 13.57], [8.39, 0.66, 13.57], [2.39, 8.24, 15.8], [7.14, 2.84, 15.75], [4.78, 1.29, 15.75], [-1.17, 2.08, 17.82], [5.99, 3.46, 18.05], [5.96, 0.73, 18.02], [3.58, 6.19, 7.12], [1.16, 7.53, 7.01], [5.99, 4.86, 7.01], [4.77, 4.13, 9.21], [4.77, 6.95, 9.21], [2.38, 5.44, 9.21], [5.96, 6.19, 11.38], [3.63, 7.59, 11.38], [3.52, 4.79, 11.38], [3.57, 6.19, 13.56], [1.15, 7.59, 13.57], [6.0, 4.79, 13.57], [4.76, 4.11, 15.78], [4.75, 6.95, 15.74], [2.39, 5.42, 15.76], [-3.58, 6.19, 17.82], [3.56, 7.62, 18.18], [3.58, 4.87, 18.04], [6.81, 2.17, 31.45], [4.42, 6.31, 31.47], [-0.35, 0.78, 31.47], [2.05, 7.67, 31.47], [3.62, 7.68, 29.25], [6.01, 3.54, 29.25], [6.01, 0.8, 29.25], [-1.15, 2.17, 29.25], [5.21, 4.92, 26.99], [7.6, 0.79, 26.99], [2.83, 6.3, 26.99], [-4.32, 7.67, 26.99], [6.8, 2.17, 24.76], [4.42, 6.3, 24.71], [-0.35, 0.79, 24.71], [2.04, 7.68, 24.72], [3.63, 7.68, 22.41], [6.03, 3.52, 22.46], [6.02, 0.82, 22.47], [-1.18, 2.18, 22.46], [0.44, 2.17, 20.42], [7.57, 0.81, 20.06], [2.82, 6.27, 20.03], [-4.28, 7.69, 19.97], [2.04, 4.92, 31.45], [4.42, 0.8, 31.47], [4.42, 3.54, 31.47], [2.05, 2.17, 31.47], [3.62, 2.17, 29.25], [1.24, 6.29, 29.25], [1.24, 3.55, 29.25], [3.62, 4.92, 29.25], [0.45, 7.67, 26.99], [2.83, 3.55, 26.99], [2.83, 0.79, 26.99], [5.21, 2.17, 26.99], [2.04, 4.92, 24.76], [4.42, 0.8, 24.72], [4.42, 3.54, 24.72], [2.04, 2.17, 24.72], [3.63, 2.18, 22.4], [1.26, 6.28, 22.46], [1.25, 3.57, 22.46], [3.59, 4.93, 22.46], [5.21, 4.92, 20.44], [2.82, 3.55, 20.02], [2.82, 0.77, 20.06], [5.22, 2.17, 20.03], [-2.73, 7.67, 31.45], [-0.35, 3.55, 31.47], [-0.35, 6.29, 31.47], [-2.72, 4.92, 31.47], [-1.15, 4.92, 29.25], [1.24, 0.79, 29.25], [-3.52, 6.3, 29.25], [-1.15, 7.67, 29.25], [0.45, 2.17, 26.99], [-1.94, 6.3, 26.99], [-1.94, 3.55, 26.99], [0.45, 4.92, 26.99], [-2.73, 7.67, 24.76], [-0.35, 3.55, 24.72], [-0.35, 6.3, 24.71], [-2.73, 4.93, 24.71], [-1.14, 4.93, 22.41], [1.25, 0.77, 22.47], [-3.5, 6.34, 22.45], [-1.17, 7.68, 22.46], [0.45, 7.68, 20.41], [-1.94, 6.34, 19.97], [-1.95, 3.52, 20.03], [0.48, 4.9, 20.06]], "largest_force_eV_per_A": 0.025}, "run_times": ["structure search with the learned potential PET-MAD and D3 (144 atoms): 187 s on 16 vCPUs (AMD EPYC).", "r²SCAN+rVV10 relaxation of a slab in our DFT code, 3 runs (72 to 144 atoms): 128 to 370 s each on 16 vCPUs (Intel Xeon).", "r²SCAN+rVV10 single point of a slab in our DFT code, 3 runs (72 to 144 atoms): 64 to 348 s each on 16 vCPUs (Intel Xeon)."]}